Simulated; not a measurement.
{"property": "hyperfine couplings of a paramagnetic defect, as ESR and ENDOR would see them", "host": "silicon", "formula": "Si", "defect": "Au on a site of Si next to Sb on a site of Si", "symbol": "Au_Si–Sb_Si", "charge": 0, "spin_S": "1", "method": "Every coupling is calculated by DFT, and not measured, in the plane-wave PAW program VASP 6.6.1 (a patched build), with the tensors as in Szász, Hornos, Marsman and Gali (Phys. Rev. B 88, 075202). Each is under its method's name: the screened hybrid HSE06; DD-PBE0, an unscreened hybrid with a share of 1/ε∞ = 0.089 of exact exchange (with ε∞ from HSE06 in our DFT code); the meta-GGA r²SCAN; or the GGA PBEsol. With less exact exchange a trapped carrier tends to spread further. The cell has 216 sites, on r²SCAN's lattice from our DFT code, with the Γ point alone, a cutoff of 400 eV and the PAW files Au, Sb_d_GW and Si_GW. The starting structure and the spin came from an earlier search over sites, shapes and spins, in r²SCAN and HSE06 in our DFT code. HSE06 relaxed it at that spin, aiming at forces under 0.05 eV/Å. Each method was then made self-consistent at that one structure and spin, from HSE06's orbitals. To show the one k-point's error, which is probably smaller in the hybrids, PBEsol was also run on a 2×2×2 Monkhorst–Pack mesh. The contact term includes VASP's perturbative term for the core's polarisation at Au, which VASP finds with a GGA's potential in every method. It leaves out the frozen core's polarisation at Sb and Si. No quadrupole coupling is given for Au, as the field gradient there depends too much on the PAW file or on spin–orbit coupling. No zero-field splitting is given, since this method can't give one for spins on heavier atoms or on separate anions. The calculation is scalar-relativistic, with no spin–orbit coupling, and so has no g shift and no orbital term. It has no vibrations either. Nuclear spins, moments and abundances are from EasySpin's table, after Stone (IAEA INDC(NDS)-0658 and 0650).", "lab_check": "For transition-metal guests' own nuclei, the method missed its check against 28 measured couplings: HSE06's median error in a coupling's size was 39%, with 8 within 30%. DD-PBE0's was 39%, r²SCAN's 51% and PBEsol's 48%. Even the 16 d³ and d⁵ ions of V to Fe, which have little orbital moment, were all too small in size in HSE06, by 30 to 57%. The 5 d⁷ and d⁸ ions of Co, Ni and Cu, whose orbital term is left out, were all too large, by 15 to 216%. For nuclei other than transition-metal guests' own, the method passed its check against 73 measured couplings of 45 centres: HSE06's median error in a coupling's size was 7%, with 65 within 30%. DD-PBE0's was 7%, r²SCAN's 10% and PBEsol's 19%. HSE06's median error in 16 measured quadrupole couplings' sizes was 8%, and 58 of 71 centres had the point group of their source's model. Signs weren't checked, and many of the measured values were read from abstracts or from others' tables. Another 8 measured centres have no finished calculation.", "known_error": "In tests in HSE06 on a few centres, the largest coupling of the atom with the most spin changed by up to 7% in a cell twice as large (5 centres, in SiC, AlN, Si₃N₄ and HfO₂), by up to 3% with a higher cutoff and finer grids (9 centres), and by under 1% when relaxed further (10). In the first two of those tests, weaker couplings changed by up to 11% and 6%. All of those were at the Γ point. For five more centres in smaller cells of InGaZnO₄, In₂O₃ and ZnO, three of them at a mean-value point, the higher cutoff and finer grids changed none by over 4%. In narrower gaps the spin reaches further, and the errors are larger: for Se⁺ in Si, in PBEsol, 512 sites on a mesh changed the nearest Si's coupling by about 20%, and a weaker one by over a factor of two. Each PAW file was tested on a few small radicals or free ions, against all-electron X2C in PySCF in the same functional, with the coupling's operator by our own code. Each isotope below has VASP's error in a for the worst test with s-like spin, and for the worst with pure p or d spin, whose a comes from polarisation alone, where there was such a test. Those errors are percentages of the all-electron HSE06 value, and a positive one lies on the side away from zero. With p or d spin, much of r²SCAN's and PBEsol's difference from HSE06 in a is this error in the core's treatment, so b and the atoms' spins compare the functionals more fairly. The field gradients weren't tested in that way. Quadrupole couplings of B, Zn, Ga, Ge and In may be somewhat off. Searching 61 defects again, with three times the random moves, found a lower state at 7 of their 183 stable charges (4%).", "definitions": "Couplings are for H = S·A·I, with the state's whole spin S, and include the sign of the isotope's magnetic moment. The isotropic part a is the contact term. The axial part b is half of the dipolar principal value of largest size, so an axial tensor has a + 2b along its axis and a − b across it. At g = 2, 28.0 MHz splits a line by 1 mT. Vzz is the electric field gradient's principal value of largest size, and η is |Vxx − Vyy|/|Vzz|. In the methods other than HSE06, b and Vzz are from the principal values whose axes lie nearest to HSE06's. An atom's spin is the net spin, in electrons, of all the space that is nearer to it than to any other atom, so a vacancy's is shared among its neighbours. The parts by angular momentum are those within its PAW sphere, which misses much of a diffuse orbital and can take in some of a neighbour's. Places are in Å from the defect's middle. They and the axes are in the Cartesian frame of the primitive cell below. A small v is a vacancy.", "notes": ["Another state, with S = 0, was relaxed too, and in HSE06 lies 0.02 eV above this one, which is too close to tell which is the ground state.", "Spin lies in the d shell of Au. Except in high-spin d⁵ and octahedral d³, the missing orbital term can change its couplings by up to a factor of three, or even their sign."], "structure_in_HSE06": {"in_words": "One Sb lies on a 4-fold site of Si, with 3 Si at 2.52 to 2.53 Å and 1 Au at 2.62 Å. One Au lies on a 4-fold site of Si, with 3 Si at 2.39 to 2.40 Å and 1 Sb at 2.62 Å. Those two atoms are 2.62 Å apart.", "atoms_as_element_x_y_z_spin": ["Sb -0.73 0.77 -0.77 0.01", "Au 0.73 -0.77 0.77 0.37", "Si -0.71 -2.11 2.11 0.26", "Si 2.07 -2.10 -0.71 0.26", "Si 2.07 0.71 2.10 0.26", "Si 0.72 2.23 -2.23 0.02", "Si -2.20 -0.71 -2.20 0.02", "Si -2.20 2.20 0.72 0.02"]}, "spin_on_all_atoms_by_element": {"HSE06": {"Au": 0.37, "Sb": 0.01, "Si": 1.62}, "DD-PBE0": {"Au": 0.34, "Sb": 0.01, "Si": 1.64}, "r²SCAN": {"Au": 0.34, "Sb": 0.01, "Si": 1.65}, "PBEsol": {"Au": 0.31, "Sb": 0.02, "Si": 1.67}, "PBEsol on the mesh": {"Au": 0.32, "Sb": 0.03, "Si": 1.66}}, "isotopes": {"¹²¹Sb": {"I": "5/2", "γ/2π_MHz/T": 10.255, "Q_barn": -0.543, "natural_abundance_percent": 57.21, "tests_on_radicals": {"with s-like spin": {"all_electron_a_in_HSE06_MHz": 2781, "VASP's_error_percent": {"HSE06": 3, "r²SCAN": -2, "PBEsol": 7}}, "with pure p spin": {"all_electron_a_in_HSE06_MHz": -213, "VASP's_error_percent": {"HSE06": 0, "r²SCAN": 128, "PBEsol": -37}}, "VASP's_error_in_b_in_HSE06_percent": 0}}, "¹⁹⁷Au": {"I": "3/2", "γ/2π_MHz/T": 0.741, "Q_barn": 0.547, "natural_abundance_percent": 100.0, "tests_on_radicals": {"with pure d spin": {"all_electron_a_in_HSE06_MHz": -179, "VASP's_error_percent": {"HSE06": -9, "PBEsol": 14}}, "with s-like spin": {"all_electron_a_in_HSE06_MHz": 2786, "VASP's_error_percent": {"HSE06": 5, "r²SCAN": 8, "PBEsol": 12}}, "VASP's_error_in_b_in_HSE06_percent": 25}}, "²⁹Si": {"I": "1/2", "γ/2π_MHz/T": -8.465, "natural_abundance_percent": 4.6832, "tests_on_radicals": {"with s-like spin": {"all_electron_a_in_HSE06_MHz": -416, "VASP's_error_percent": {"HSE06": 1, "r²SCAN": -5, "PBEsol": 2}}, "with pure p spin": {"all_electron_a_in_HSE06_MHz": -145, "VASP's_error_percent": {"HSE06": 3, "r²SCAN": -15, "PBEsol": 8}}, "VASP's_error_in_b_in_HSE06_percent": -1}}}, "about_the_shells": "No symmetry was imposed on the runs. The approximate point group has those of the crystal's operations that keep the nearby atoms within 0.07 Å (0.2 Å in a flexible network, if its bonds match), and the main spins and their couplings within 15%, in HSE06 or on a mesh if one was run. Spins and tensors are averaged over it, since the supercell and its k-point often have less symmetry than the defect. Where they split like nuclei by more than that, the group found is too low. A shell is the nuclei of one element that lie about as far from the defect's middle and whose principal values match within about 5% of the largest, by symmetry or by chance. Its values are their mean, and its place, neighbours and axis are those of one of them. Only the defect's own atoms, those with the most spin and the most strongly coupled are given, and none that lies nearly as close to the defect's image in the next cell. The values are for one frozen structure, whose spin can be gathered on fewer atoms than ESR finds. A real centre that hops or tunnels between like distortions shows their average, and one on another of the host's sites may differ.", "approximate_point_group": "C3v", "shells": [{"nucleus": "¹²¹Sb", "count": 1, "role": "the defect's own", "caution": "Some of these results are doubtful; see the notes after them.", "place_Å": "-0.73 0.77 -0.77", "from_the_nearest_atom_with_the_most_spin_Å": 2.62, "neighbours": "3 Si at 2.52 to 2.53 Å and 1 Au at 2.62 Å", "spin_on_each_atom": {"HSE06": 0.011, "DD-PBE0": 0.015, "r²SCAN": 0.007, "PBEsol": 0.02, "PBEsol on the mesh": 0.028}, "spin_in_its_sphere_in_HSE06": {"s": -0.004, "p": -0.006, "d": 0.009, "f": 0.001}, "isotropic_a_MHz": {"HSE06": -90.0, "DD-PBE0": -72.8, "r²SCAN": -75.0, "PBEsol": -57.2, "PBEsol on the mesh": -41.6}, "axial_b_MHz": {"HSE06": -2.4, "DD-PBE0": -2.06, "r²SCAN": -3.0, "PBEsol": -1.92, "PBEsol on the mesh": 2.06}, "principal_values_in_HSE06_MHz": [-94.8, -87.6, -87.6], "axis_of_b_in_HSE06": "0.58 -0.58 0.58", "quadrupole_coupling_eQVzz/h_MHz": {"HSE06": 280, "DD-PBE0": 271, "r²SCAN": 273, "PBEsol": 255, "PBEsol on the mesh": 214}, "η_in_HSE06": 0.0, "notes_on_the_results": {"caution": ["Between the one k-point and the mesh, PBEsol differs by over a third in this shell's largest hyperfine coupling, so every method is rough there."]}}, {"nucleus": "¹⁹⁷Au", "count": 1, "role": "the defect's own and the one with the most spin in HSE06", "place_Å": "0.73 -0.77 0.77", "neighbours": "3 Si at 2.39 to 2.40 Å and 1 Sb at 2.62 Å", "spin_on_each_atom": {"HSE06": 0.366, "DD-PBE0": 0.342, "r²SCAN": 0.343, "PBEsol": 0.307, "PBEsol on the mesh": 0.315}, "spin_in_its_sphere_in_HSE06": {"s": -0.008, "p": 0.178, "d": 0.07}, "isotropic_a_MHz": {"HSE06": -47.2, "DD-PBE0": -34.7, "r²SCAN": -50.6, "PBEsol": -17.8, "PBEsol on the mesh": -17.4}, "core's_part_of_a_in_HSE06_MHz": -3.6, "axial_b_MHz": {"HSE06": -11.0, "DD-PBE0": -10.0, "r²SCAN": -10.3, "PBEsol": -8.79, "PBEsol on the mesh": -8.58}, "principal_values_in_HSE06_MHz": [-69.2, -36.3, -36.3], "axis_of_b_in_HSE06": "0.58 -0.58 0.58"}, {"nucleus": "²⁹Si", "count": 3, "place_Å": "-0.71 -2.11 2.11", "from_the_nearest_atom_with_the_most_spin_Å": 2.39, "neighbours": "3 Si at 2.31 to 2.35 Å and 1 Au at 2.39 Å", "spin_on_each_atom": {"HSE06": 0.26, "DD-PBE0": 0.238, "r²SCAN": 0.247, "PBEsol": 0.209, "PBEsol on the mesh": 0.209}, "spin_in_its_sphere_in_HSE06": {"s": 0.012, "p": 0.095, "d": 0.004}, "isotropic_a_MHz": {"HSE06": -49.0, "DD-PBE0": -41.0, "r²SCAN": -48.8, "PBEsol": -35.5, "PBEsol on the mesh": -38.8}, "axial_b_MHz": {"HSE06": -15.3, "DD-PBE0": -13.8, "r²SCAN": -14.4, "PBEsol": -11.9, "PBEsol on the mesh": -11.6}, "principal_values_in_HSE06_MHz": [-79.7, -33.9, -33.6], "axis_of_b_in_HSE06": "0.63 0.55 -0.55"}, {"nucleus": "²⁹Si", "count": 6, "place_Å": "-3.45 -4.74 2.02", "from_the_nearest_atom_with_the_most_spin_Å": 5.9, "neighbours": "4 Si at 2.36 Å", "spin_on_each_atom": {"HSE06": 0.034, "DD-PBE0": 0.034, "r²SCAN": 0.035, "PBEsol": 0.034, "PBEsol on the mesh": 0.034}, "spin_in_its_sphere_in_HSE06": {"s": 0.003, "p": 0.013, "d": 0.001}, "isotropic_a_MHz": {"HSE06": -11.8, "DD-PBE0": -11.3, "r²SCAN": -13.6, "PBEsol": -11.8, "PBEsol on the mesh": -13.2}, "axial_b_MHz": {"HSE06": -2.26, "DD-PBE0": -2.23, "r²SCAN": -2.28, "PBEsol": -2.13, "PBEsol on the mesh": -1.99}, "principal_values_in_HSE06_MHz": [-16.3, -9.64, -9.34], "axis_of_b_in_HSE06": "0.61 0.61 -0.51"}, {"nucleus": "²⁹Si", "count": 6, "place_Å": "-2.06 -3.38 0.67", "from_the_nearest_atom_with_the_most_spin_Å": 3.83, "neighbours": "4 Si at 2.35 to 2.37 Å", "spin_on_each_atom": {"HSE06": 0.041, "DD-PBE0": 0.041, "r²SCAN": 0.039, "PBEsol": 0.042, "PBEsol on the mesh": 0.042}, "spin_in_its_sphere_in_HSE06": {"s": 0.002, "p": 0.011, "d": 0.004}, "isotropic_a_MHz": {"PBEsol": -6.99, "PBEsol on the mesh": -9.32}, "axial_b_MHz": {"HSE06": -2.05, "DD-PBE0": -2.0, "r²SCAN": -1.97, "PBEsol": -1.87, "PBEsol on the mesh": -1.79}, "principal_values_in_HSE06_MHz": [-11.5, -5.48, -5.1], "axis_of_b_in_HSE06": "0.63 0.61 0.48"}, {"nucleus": "²⁹Si", "count": 3, "place_Å": "4.75 -4.76 -0.70", "from_the_nearest_atom_with_the_most_spin_Å": 5.85, "neighbours": "4 Si at 2.34 to 2.36 Å", "spin_on_each_atom": {"HSE06": 0.019, "DD-PBE0": 0.02, "r²SCAN": 0.02, "PBEsol": 0.02, "PBEsol on the mesh": 0.021}, "spin_in_its_sphere_in_HSE06": {"s": 0.002, "p": 0.008}, "isotropic_a_MHz": {"HSE06": -6.14, "DD-PBE0": -5.86, "r²SCAN": -7.27, "PBEsol": -5.94, "PBEsol on the mesh": -6.63}, "axial_b_MHz": {"HSE06": -1.38, "DD-PBE0": -1.41, "r²SCAN": -1.44, "PBEsol": -1.41, "PBEsol on the mesh": -1.37}, "principal_values_in_HSE06_MHz": [-8.9, -4.84, -4.7], "axis_of_b_in_HSE06": "0.58 -0.58 -0.57"}, {"nucleus": "²⁹Si", "count": 6, "place_Å": "-4.81 -6.10 0.65", "from_the_nearest_atom_with_the_most_spin_Å": 7.69, "neighbours": "4 Si at 2.36 Å", "spin_on_each_atom": {"HSE06": 0.014, "DD-PBE0": 0.015, "r²SCAN": 0.015, "PBEsol": 0.016, "PBEsol on the mesh": 0.015}, "spin_in_its_sphere_in_HSE06": {"s": 0.001, "p": 0.006, "d": 0.001}, "isotropic_a_MHz": {"HSE06": -3.74, "DD-PBE0": -3.67, "r²SCAN": -4.74, "PBEsol": -3.98, "PBEsol on the mesh": -5.7}, "axial_b_MHz": {"HSE06": -0.97, "DD-PBE0": -1.02, "r²SCAN": -1.03, "PBEsol": -1.09, "PBEsol on the mesh": -0.81}, "principal_values_in_HSE06_MHz": [-5.68, -2.84, -2.71], "axis_of_b_in_HSE06": "0.66 0.66 0.35"}, {"nucleus": "²⁹Si", "count": 3, "place_Å": "-2.20 -0.71 -2.20", "from_the_nearest_atom_with_the_most_spin_Å": 4.17, "neighbours": "3 Si at 2.33 to 2.35 Å and 1 Sb at 2.53 Å", "spin_on_each_atom": {"HSE06": 0.016, "DD-PBE0": 0.016, "r²SCAN": 0.018, "PBEsol": 0.017, "PBEsol on the mesh": 0.018}, "spin_in_its_sphere_in_HSE06": {"p": 0.007}, "isotropic_a_MHz": {"HSE06": -2.16, "DD-PBE0": -1.83, "r²SCAN": -3.39, "PBEsol": -1.61, "PBEsol on the mesh": -2.32}, "axial_b_MHz": {"HSE06": -1.19, "DD-PBE0": -1.18, "r²SCAN": -1.26, "PBEsol": -1.13, "PBEsol on the mesh": -1.11}, "principal_values_in_HSE06_MHz": [-4.53, -0.99, -0.95], "axis_of_b_in_HSE06": "0.57 0.60 0.57"}], "agreement_between_methods": {"about": "Each is against HSE06. The overlap is 1 − Σ|s − s′|/Σ(|s| + |s′|) over all atoms, and is 1 where their spins are the same. The counts and the mean are over the shells above that have a principal value of 5 MHz or more in HSE06, and the mean is of the changes' sizes, in the principal value whose axis lies nearest to that of HSE06's largest.", "DD-PBE0": {"overlap_of_the_atoms'_spins": 0.96, "shells_with_the_same_sign_of_a": "7 of 7", "same_strongest_shell": true, "mean_change_in_the_largest_principal_value_percent": 9}, "r²SCAN": {"overlap_of_the_atoms'_spins": 0.96, "shells_with_the_same_sign_of_a": "7 of 7", "same_strongest_shell": true, "mean_change_in_the_largest_principal_value_percent": 12}, "PBEsol": {"overlap_of_the_atoms'_spins": 0.89, "shells_with_the_same_sign_of_a": "7 of 7", "same_strongest_shell": true, "mean_change_in_the_largest_principal_value_percent": 18}}, "host_crystal": {"space_group": "Fd-3m", "primitive_cell_Å": ["0.0000 2.7221 -2.7221", "-2.7221 -2.7221 0.0000", "0.0000 2.7221 2.7221"], "supercell_matrix": [[-3, -6, -3], [-3, 0, 3], [-3, 0, -3]], "nearest_image_Å": 16.3}, "run_times": ["a rough start in PBEsol or PBEsol+U, an HSE06 relaxation, and the couplings in HSE06 and then in the three other methods, and in PBEsol on a mesh, in VASP (216 atoms): 7,888 s on 32 vCPUs (Intel Xeon).", "a rough start in PBEsol or PBEsol+U and an HSE06 relaxation of the other state, in VASP (216 atoms): 1,655 s on 32 vCPUs (AMD EPYC)."]}